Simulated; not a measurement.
{"formula": "Ir", "space_group": "Fm-3m", "property": "dilute substitutional solute", "of": {"solute": "Sn"}, "method": {"name": "r²SCAN supercell, relaxed in a fixed cell and corrected for its strain", "program": "dft", "known_error": "In pure non-magnetic metals, plain r²SCAN missed 22 measured heats of solution by 0.13 eV on average and up to 0.5, 32 changes of volume by 0.6 Å³ and up to 3.8, with transition metals' the worst, and 18 bindings with a vacancy by 0.07 eV and up to 0.2, and all three heats at saturation were 0.3 to 0.7 eV too high."}, "notes": ["One atom of Sn took the place of one of Ir in a supercell of 48 atoms that repeats every 9.4 Å, and the atoms were relaxed in the fixed cell.", "No site between the atoms was calculated. Each relaxation kept its starting symmetry, so a lower form with less would have been missed. Zero-point motion and the entropy of vibrations are left out.", "The values leave out spin–orbit coupling."], "caution": "The crystal's structure or ground state is in some doubt; see the notes after the results.", "values": {"replaces": "Ir", "heat_of_solution_from_its_element_eV": 0.57, "heat_of_solution_at_saturation_eV": 1.07, "change_of_volume_Å3_per_solute_atom": 4.8, "strongest_binding_with_a_neighbouring_vacancy_eV": 0.3}, "structure": {"cell": {"a": 3.844}, "sites": [["Ir", "4a", 0, 0, 0]], "relaxed_in": "r²SCAN", "starting_structure": "a measured one from the Crystallography Open Database"}, "ground_state": {"method": "r²SCAN", "program": "dft", "energy_above_hull_meV_per_atom": 0, "magnetic_order": "none"}, "notes_on_the_results": {"notes": ["Its heat of solution is 0.57 eV, counted from grey Sn (space group Fd-3m). At saturation the heat is 1.07 eV, with a chemical potential, counted from the element at 0 K, of −0.51 eV for Sn, in equilibrium with solid IrSn from the Materials Project. The higher that is, the less dissolves. r²SCAN puts grey tin about 0.1 eV too low beside the metal, which raises a heat that is counted from it.", "Relaxing moves the nearest atoms: 12 Ir by 0.04 Å outwards on average. By the cell's stress and the host's bulk modulus, each atom of Sn would swell the crystal by 4.8 Å³, or 34% of a mean atom's volume. For the fixed cell's strain, 0.03 eV has been taken off its energy there. No moment was put on the solute.", "Its binding energy with a vacancy of Ir at 2.72 Å is 0.30 eV, so they attract. There the Sn moves 0.18 Å towards the empty site. That is counted from the solute and the vacancy in cells of their own, with every cell corrected for its strain.", "The remaining notes are on the crystal's structure and ground state.", "Learned potentials relaxed some other structures of this formula and put them higher, and DFT didn't calculate them, so one may still be lower."]}, "run_times": {"this_property": ["Choice of a supercell: 4 s on 16 vCPUs (AMD EPYC).", "r²SCAN single point, 3 runs (1 atom, 10,368 k-points): 27 to 28 s each on 4 vCPUs (AMD EPYC), summing to 82 s.", "r²SCAN single point, 6 runs: from 42 s (48 atoms, 3×3×3 k-mesh, spin-polarised) to 4.2 min (47 atoms, 6×6×6 k-mesh) on 16 vCPUs (AMD EPYC), summing to 13 min.", "r²SCAN relaxation in a fixed cell, 6 runs (3×3×3 k-mesh): from 30 s to 2.1 min (both of those: 47 atoms, 5 steps) on 16 vCPUs (AMD EPYC), summing to 5.7 min.", "Together these used 5.1 vCPU-hours.", "Its runs, timed or not, include those on the perfect crystal, but not any shared ones behind its elements' energies and its competing phases."]}}